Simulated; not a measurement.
{"property": "migration barrier, by several methods", "host": "ZnTe", "host_structure": "zinc-blende", "defect": "interstitial Na", "charge": 1, "unpaired_electrons": 0, "definition": "The highest point of the lowest path that was found on which the guest can travel without end in at least one direction, counted from the defect's lowest form (a form is a relaxed local minimum), at a fixed charge and spin. As for diffusion in equilibrium, the path needn't pass through that form, though a guest that starts there has to get out of it first. The guest may take a host atom's site while that atom stays beside it (within 3.3 Å for the lowest form, unless the path has a lower one, and about 4.7 Å on the way, or 0.3 Å more in the larger cell). It leaves out the energy to form the defect, and any trapping at others. That path is r²SCAN's, for travel in all three dimensions. Only this charge was tried. It needn't be the stable one at a given Fermi level.", "in_every_method": "The structures are r²SCAN's, in fixed supercells on the host's r²SCAN lattice, and the other methods' values are at those. A method shares the doubts of those that it builds on. There is no zero-point, thermal or spin–orbit term, and the two functionals have no added dispersion term. The values are for supercells with no spin polarisation, and a state with opposite moments on two parts of the defect can be lower. A charged cell has a uniform background, and no correction, which would nearly cancel in a barrier.", "check_against_measurements": "Only the two functionals were set against measurements of anything like this defect. The search can miss a lower form or path, which no later method would mend, and a measured barrier can include trapping or be along a harder direction.", "methods": [{"method": "r²SCAN", "program": "dft", "how": "Plane-wave PAW DFT, on the host's r²SCAN lattice, with the supercell fixed and all atoms free. Forms were relaxed from many starts and joined by climbing-image elastic bands, in r²SCAN at 420 eV, in 64 sites with 2×2×2 k-points. The search then went on from its low forms and hops in 128 sites with one mean-value k-point. In all it took 42 relaxations and 10 bands in r²SCAN. r²SCAN's barrier is from single points on the deciding structures, at 520 eV with 2×2×2 k-points. Those runs were made earlier, and aren't among the times below.", "known_error": "It missed 10 loosely measured barriers of interstitials, most in nitrides, by 0.43 eV on average (at worst 1.15 too low).", "barrier_eV": 0.91}, {"method": "HSE06", "program": "dft", "how": "r²SCAN's value, plus the change from r²SCAN to HSE06 in self-consistent single points, in 64 sites at 520 eV with 2×2×2 k-points.", "known_error": "With its own structures it did about as well as r²SCAN on those.", "barrier_eV": 0.9}, {"method": "RPA+ on r²SCAN's orbitals", "program": "dft", "how": "r²SCAN's value, plus the change from r²SCAN to exact exchange with random-phase correlation and a local short-range correction, evaluated once on r²SCAN's orbitals. That is for the whole cell of 64 sites at 500 eV, without the cores' correlation, at the one k-point (½, ½, 0).", "known_error": "It wasn't checked on this sort of defect, and was no nearer than r²SCAN to other guests' measured barriers. Another k-point moved its change by up to 0.24 eV in a test with a small gap, and by 0.03 or less in four others.", "barrier_eV": 0.9, "each_run_with_its_scf": ["40.9 minutes on 32 vCPUs, with 30 GiB", "41.7 minutes on 32 vCPUs, with 30 GiB"]}, {"method": "RPA+ on HSE06's orbitals", "program": "dft", "how": "HSE06's value, plus the change from HSE06 to exact exchange with random-phase correlation and a local short-range correction, evaluated once on HSE06's orbitals. That is for the whole cell of 64 sites at 500 eV, without the cores' correlation, at the one k-point (½, ½, 0).", "known_error": "It wasn't checked on this sort of defect, and was no nearer than r²SCAN to other guests' measured barriers. Other k-points moved its change by up to 0.05 eV in five hops in Si and Ge.", "barrier_eV": 0.9, "each_run_with_its_scf": ["56.7 minutes on 32 vCPUs, with 38 GiB", "49.2 minutes on 32 vCPUs, with 38 GiB"]}, {"method": "CCSD(T) embedded in RPA+", "program": "dft", "how": "The value in RPA+ on HSE06's orbitals, plus the change when coupled cluster with singles, doubles and perturbative triples replaces it for a region around the defect, in the same cell and at the same k-point. It keeps about 8 to 11 virtual natural orbitals for each occupied one, with an MP2 correction for more. The rest of the crystal stays in RPA+.", "known_error": "It wasn't checked on this sort of defect, and was no nearer than r²SCAN to other guests' measured barriers. A larger region or more virtual orbitals moved it by up to 0.03 eV in five simple closed-shell hops.", "why_null": "It wasn't run, since a region of whole shells, with all the nearest neighbours of the atoms that change, would have over about 48 occupied orbitals, the limit that was set for these machines' memory.", "barrier_eV": null}], "structures": {"about": "r²SCAN's places in the smaller cell, in Å, of the atoms near the change, at the minimum and then at the saddle, where like atoms are paired by nearness. The saddle needn't lie beside the minimum, so the arrows needn't show a single hop, and an atom's periodic image may be nearer to the guest than the place that is shown.", "unit_cell_ang": [[6.114, 0.0, 0.0], [0.0, 6.114, 0.0], [0.0, 0.0, 6.114]], "supercell_ang": [[0.0, 0.0, 12.228], [12.228, 0.0, 0.0], [0.0, 12.228, 0.0]], "atoms": ["Na 0.00 0.00 0.00 → -0.85 0.85 -0.85", "Te 0.00 3.08 0.00 → 0.10 3.21 0.11", "Te 0.00 0.00 -3.08 → 0.10 -0.10 -3.21", "Te -3.08 0.00 0.00 → -3.21 -0.10 0.11", "Zn -1.62 1.63 1.63 → -1.61 1.62 1.71", "Zn -1.64 -1.62 -1.63 → -1.62 -1.71 -1.62", "Zn 1.64 1.62 -1.63 → 1.71 1.61 -1.61", "Zn 1.62 -1.64 1.63 → 1.51 -1.51 1.51", "Te 3.08 0.00 0.00 → 3.06 0.01 -0.01", "Te 0.00 0.00 3.08 → -0.01 0.01 3.06", "Te 0.00 -3.08 0.00 → -0.01 -3.06 -0.01"]}, "run_times": ["r²SCAN single point, in the DFT code, 2 runs (65 atoms): 33 to 38 s each on 16 vCPUs (AMD EPYC).", "HSE06 single point, in the DFT code, 2 runs (65 atoms): 286 to 295 s each on 16 vCPUs (AMD EPYC).", "RPA+ single point on r²SCAN's orbitals, in the DFT code, 2 runs (65 atoms): 2,458 to 2,505 s each on 32 vCPUs (AMD EPYC).", "RPA+ single point on HSE06's orbitals, in the DFT code, 2 runs (65 atoms): 2,957 to 3,404 s each on 32 vCPUs (AMD EPYC)."]}